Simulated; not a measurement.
{"formula": "Ni3Sn4", "space_group": "C2/m", "property": "relaxed structure and ground state", "method": {"name": "PBE+D3", "program": "dft", "in_general": "The crystal is relaxed with density functional theory in a plane-wave PAW code, using PBE+D3, with spin. That is PBE, a GGA functional, with the D3(BJ) correction for dispersion forces. DFT starts from a learned potential's guess (PET-MAD or PET-OMat) where that lies near the starting structure, and from the starting structure too where the guess goes far. A few collinear magnetic orders are tried wherever a moment survives, and the relaxation keeps the starting symmetry unless such an order lowers it. All this is at 0 K, for perfectly ordered crystals, without zero-point energy, spin–orbit coupling or a Hubbard U."}, "structure": {"cell": {"a": 12.152, "b": 4.048, "c": 5.216, "beta": 105.29}, "sites": [["Ni", "2a", 0, 0, 0], ["Ni", "4i", 0.2161, 0, 0.3354], ["Sn", "4i", 0.1712, 0, 0.8111], ["Sn", "4i", 0.4284, 0, 0.6868]], "relaxed_in": "PBE+D3", "starting_structure": "a measured one from the Crystallography Open Database", "before_relaxation": {"space_group": "C2/m", "cell": {"a": 12.214, "b": 4.06, "c": 5.219, "beta": 105}, "sites": [["Ni", "2a", 0, 0, 0], ["Ni", "4i", 0.2147, 0, 0.3369], ["Sn", "4i", 0.1718, 0, 0.8123], ["Sn", "4i", 0.4286, 0, 0.6864]]}}, "values": {"volume_Å3_per_atom": 17.68, "density_g_per_cm3": 8.74, "formation_energy_eV_per_atom": -0.267, "band_gap_eV": 0.0, "magnetic_order": "none"}, "measured": ["Measured at an unlisted temperature: a = 12.214 Å, b = 4.060 Å, c = 5.219 Å and β = 105.00° (Jeitschko and Jaberg, Acta Crystallographica B 38, 598, 1982; COD 2106093). The relaxed volume is 1.0% smaller. In the measured cell, the relaxed fractional coordinates put every atom within 0.03 Å of its measured place."], "notes_on_the_results": {"notes": ["Relaxed Ni₃Sn₄: space group C2/m, 7 atoms in the primitive cell, 17.68 Å³ per atom, 8.74 g/cm³", "Neighbours: Ni1 has 6 Sn (2 at 2.53 and 4 at 2.60 Å) and 2 Ni at 2.74 Å. Ni2 has 3 Ni (2 at 2.64 and 1 at 2.74 Å) and 7 Sn at 2.64 to 2.74 Å. Sn1 has 5 Ni at 2.53 to 2.68 Å and 5 Sn (2 at 3.11, 2 at 3.26 and 1 at 3.35 Å). Sn2 has 5 Ni (2 at 2.60, 2 at 2.66 and 1 at 2.74 Å) and 5 Sn at 2.94 to 3.35 Å.", "Formation energy: −0.267 eV per atom, from ferromagnetic fcc Ni (space group Fm-3m) and white Sn (space group I4_1/amd; PBE+D3 puts this form 49 meV per atom lower than grey Sn).", "Magnetism: no moments. No lower state came from starting with parallel spins.", "Band gap (PBE+D3): none, so it is a metal. The density of states at the Fermi level, averaged over about 0.1 eV, is 0.41 per eV per atom."]}, "run_times": {"this_calculation": ["PBE+D3 single point, 5 runs (7 atoms): from 8 s (80 k-points, spin-polarised) to 20 s (768 k-points) on 4 vCPUs (Intel Xeon), summing to 58 s.", "PBE+D3 relaxation (7 atoms, 315 k-points, 5 steps): 6 s on 16 vCPUs (AMD EPYC).", "PBE+D3 single point with band energies (7 atoms, 392 k-points, bands at 540 k-points): 9 s on 16 vCPUs (AMD EPYC).", "s-dftd3, D3 dispersion energies at several volumes (7 atoms): 1 s on 4 vCPUs (AMD EPYC).", "Together these used 7.9 vCPU-minutes."]}}